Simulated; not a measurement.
{"formula": "LiIrGa2", "space_group": "Fm-3m", "property": "optical response and colour of a metal", "method": {"name": "r²SCAN", "program": "dft", "known_error": "In our tests on 21 metals, its reflectance near 633 nm missed the measured one by 4 percentage points in the median, but by 19 to 28 in copper, TiN and AuAl₂, and in an earlier test by 38 in VN."}, "notes": ["The spectrum is that of independent particles, without local fields or spin–orbit coupling. The free electrons' damping isn't calculated, but taken as 0.1 eV. The transitions between bands are smeared by 0.1 eV, and their lifetimes, which would smooth peaks and dips, are left out.", "A reflectance is a flat surface's at normal incidence, and the colour is that of its mirror reflection in daylight. They and ε are means over polarisations. The film is free-standing and has that mean ε, and the sunlight is AM1.5G. The sphere is far smaller than the wavelength, and a value for a range is a mean over photon energy. The dip is the lowest clear local minimum from 390 to 750 nm, and its place is only rough.", "The lowest plasmon is taken as the first energy at which ε₁ rises through zero with an ε₂ under 2, or under 5 if that zero is sharp. The strongest peak of energy loss can lie far higher. Over 8 eV ε₁ often grazes zero, so the plasmon can be many eV wide, and another zero could have counted. Its energy hasn't been tested against measurement."], "values": {"unscreened_plasma_energy_of_free_electrons_eV": 7.53, "lowest_plasmon_eV": 18.88, "interband_onset_eV": null, "reflectance_percent": {"450 nm": 43, "550 nm": 36, "633 nm": 60, "650 nm": 67}, "permittivity_at_633_nm": {"ε1": -5.0, "ε2": 5.0}, "dip_in_reflectance": {"wavelength_nm": 560, "reflectance_percent": 36}, "interband_ε2": {"0.5 eV": 37, "0.75 eV": 27, "1 eV": 17, "1.25 eV": 9.3, "1.5 eV": 5.8, "2 eV": 4.5, "3 eV": 10, "5 eV": 5.9}, "plasmonic_quality_−ε1/ε2_at_633_nm": 1.0, "colour_CIELAB": {"L*": 70, "a*": 12, "b*": -2, "C*": 12}, "sunlight_absorbed_by_an_opaque_piece_percent": 31, "daylight_through_a_10_nm_film_percent": 48, "absorption_of_a_small_sphere_in_water_um2_per_um3": {"400 to 700 nm": 26, "700 to 1350 nm": 3.2}, "mean_interband_ε2_from_800_to_2500_nm": 18}, "structure": {"cell": {"a": 6.028}, "sites": [["Li", "4a", 0, 0, 0], ["Ir", "4b", 0.5, 0.5, 0.5], ["Ga", "8c", 0.25, 0.25, 0.25]], "relaxed_in": "r²SCAN", "starting_structure": "a measured one from the Crystallography Open Database"}, "ground_state": {"method": "r²SCAN", "program": "dft", "energy_above_hull_meV_per_atom": 0, "magnetic_order": "none"}, "notes_on_the_results": {"notes": ["The mean ε₁ first rises through zero at 2.18 eV, but with an ε₂ of 6.9 that is too damped to count as a plasmon. The lowest zero that is sharp, or has little loss, is the plasmon at 18.88 eV.", "Up to 8 eV, the mean ε₂ of the transitions between bands has local peaks of 38 at 0.5 eV, 11 at 3.5 eV, 7.1 at 4.8 eV and 15 at 7.0 eV. It is already over 1 at 0.3 eV, the lowest energy that is looked at, so no onset is given. A clear window, in which it stays under 1 just above the plasmon, is looked for only where the plasmon lies under 5 eV.", "Between 0.5 and 5 eV, a small sphere of it in water absorbs with its most prominent peak at 4.20 eV, where its cross-section for each volume is 56 μm² per μm³ and ε is −0.06 + 6.0i. The sphere's plasmon needs ε₁ near −3.5 and a small ε₂."]}, "run_times": {"this_property": ["r²SCAN single point with independent-particle optics (4 atoms, 10×10×10 k-mesh, 23 empty bands): 46 s on 4 vCPUs (AMD EPYC)."]}}